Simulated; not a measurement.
{"formula": "Ca2TiO4", "space_group": "Pnma", "property": "point defect", "of": {"defect": "interstitial Ti"}, "method": {"name": "HSE06 supercell at one k-point, with the atoms held where r²SCAN left them after a search in PBEsol, and corrected for its size", "program": "VASP 6.6.1, with our DFT code for the band gap and the permittivities, and pydefect 0.10.1 for the correction"}, "notes": ["Charges from +4 to 0 were calculated, in a supercell of 112 atoms whose images lie 12.7 Å apart. There, at one mean-value k-point, away from Γ, VASP relaxed 17 defect structures with PBEsol, and then, with r²SCAN, the best at each charge that the defect held. A relaxation stops, often at its first step in the second functional, once it is predicted to gain under 4 meV more in the first or 8 meV in the second, and that gain is counted. One that runs out of steps may have up to 50 meV left. The size correction (after Kumagai and Oba) uses a static permittivity of 8.2 to 8.6 by axis.", "VASP then ran HSE06 on five of the defect's structures and on the perfect cell, with the atoms held. Those are the states that were stable in r²SCAN or might become so, with any other spin that lay lowest in PBEsol but that neither of the two could hold, and the hybrid hasn't tested any other charge. The valence-band top is the perfect cell's highest level, moved by r²SCAN's step from its k-point to the true top, and the gap of 5.8 eV is HSE06's by our DFT code.", "Each charge's spin was chosen at a k-point that splits degenerate levels, and in PBEsol unless another came close there, so a higher one may be the true one. Only its likeliest places were calculated, so a lower one may have been missed. Only the nearest neighbours are listed, so longer bonds may be left out.", "In such a compound of Ti, HSE06's gap may be too wide as well as too narrow, and the levels' depths err with it.", "The remaining notes are on the crystal's structure and ground state.", "In a wide-gap oxide of Ti, V, Nb, Ta, Mo or W, the gap in r²SCAN is typically 0 to 15% below the measured edge of absorption, by our tests."], "caution": "Some of these results are doubtful; see the notes after them.", "structure": {"cell": {"a": 11.356, "b": 6.754, "c": 5.39}, "sites": [["Ca", "4a", 0, 0, 0], ["Ca", "4c", 0.2223, 0.25, 0.4929], ["Ti", "4c", 0.4038, 0.25, 0.9351], ["O", "4c", 0.0479, 0.25, 0.7152], ["O", "4c", 0.4071, 0.25, 0.2755], ["O", "8d", 0.1633, 0.5397, 0.2802]], "relaxed_in": "r²SCAN", "starting_structure": "a guess, made by putting other elements into another crystal's structure, and relaxing or resizing it with learned potentials"}, "values": {"host_band_gap_eV": 5.83, "stable_charges": [4, 3, 2, 1, 0], "further_charges_may_be_stable": true, "transition_levels": [{"charges": "+4/+3", "above_valence_band_eV": 2.16, "below_conduction_band_eV": 3.67}, {"charges": "+3/+2", "above_valence_band_eV": 3.46, "below_conduction_band_eV": 2.37}, {"charges": "+2/+1", "above_valence_band_eV": 4.26, "below_conduction_band_eV": 1.57}, {"charges": "+1/0", "above_valence_band_eV": 5.18, "below_conduction_band_eV": 0.65}]}, "ground_state": {"method": "r²SCAN", "program": "our DFT code", "energy_above_hull_meV_per_atom": 0, "magnetic_order": "none"}, "notes_on_the_results": {"notes": ["As the Fermi level rises through the gap, the defect's charge goes from +4 to +3, then +2, then +1, then 0. (+4/+3) lies 2.16 eV above the valence-band top and 3.67 eV below the conduction-band bottom. (+3/+2) lies 3.46 eV above the valence-band top and 2.37 eV below the conduction-band bottom. (+2/+1) lies 4.26 eV above the valence-band top and 1.57 eV below the conduction-band bottom. (+1/0) lies 5.18 eV above the valence-band top and 0.65 eV below the conduction-band bottom. No negative state was found to be stable in the gap.", "Counting from the valence-band top, the study from r²SCAN's energies, in the same gap, has (+4/+3) at 2.35 eV; (+3/+2) at 3.30 eV; (+2/+1) at 3.97 eV; (+1/0) at 5.04 eV.", "At a charge of +4, it has 4 O at 1.83 Å, and one Ca atom has moved 1.6 Å away from it. At a charge of +3, with one unpaired electron and 92% of the atoms' spin on one Ti, it has 4 O at 1.90 to 1.95 Å, and one Ca atom has moved 1.5 Å away from it. At a charge of +2, with two unpaired electrons and 88% of the atoms' spin on one Ti, it has 6 O at 2.12 to 2.51 Å and 1 Ti at 2.52 Å. At a charge of +1, with three unpaired electrons and 76% of the atoms' spin on one Ti, it has 6 O at 2.23 to 2.51 Å and 1 Ti at 2.46 Å. At a charge of 0, with two unpaired electrons and 58% of the atoms' spin on one Ti, it has 6 O at 2.25 to 2.51 Å and 1 Ti at 2.44 Å.", "At a charge of 0, HSE06 leaves a force of 1.2 eV/Å, net of any in the perfect cell, on an atom, so that state might gain up to some tenths of an eV by relaxing.", "Where Ti has a partly filled d or f shell, its levels are less sure, since its structures and spins come from semilocal functionals, and a hybrid too can misplace such a shell. No run was made at a negative charge, since the search stops where PBEsol shows no level of the defect's own for more electrons, so such a state isn't ruled out.", "In r²SCAN another spin lay about as low at a charge of +2. The hybrid may not have been run with that spin, so such a charge may be more stable than it seems here."], "on_the_method": {"known_error": "This sort of defect wasn't checked systematically, but donors' levels deeper than 0.1 eV were 0.3 eV from measured ones on average, and anion vacancies' 0.5 eV."}}, "run_times": {"this_property": ["Our DFT code, r²SCAN single point (28 atoms, 24 k-points): 15 s on 4 vCPUs (AMD EPYC).", "Our DFT code, HSE06 single point (28 atoms, 18 k-points): 84 s on 16 vCPUs (AMD EPYC).", "Our DFT code, r²SCAN single point with band energies (28 atoms, 64 k-points, bands at 4 k-points): 12 s on 16 vCPUs (AMD EPYC).", "Our DFT code, r²SCAN DFPT Γ-point phonons, permittivity and Born charges with their ground state (28 atoms, 24 k-points, further k-points of its own for the field's response): 58 s on 16 vCPUs (AMD EPYC).", "pydefect, finite-size charge corrections, 23 runs: 2 to 3 s each on 4 vCPUs, summing to 59 s.", "Its runs, timed or not, include those on the perfect crystal, and the semilocal search for the defect's structures."]}}